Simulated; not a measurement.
{"formula": "InF3", "space_group": "R-3c", "property": "doping limits", "method": {"name": "r²SCAN supercells of the charged native defects, at one k-point, corrected for their size, and set against HSE06's band edges", "program": "VASP 6.6.1, with our DFT code for the band edges and the permittivity, and pydefect 0.10.1 for the correction", "known_error": "Where two crystals' limits differed by 0.75 eV or more, the one with the lower value had reached the higher measured carrier density in 26 of 26 p-type pairs, mostly against three oxides, and 36 of 47 n-type ones, and in wide gaps the limits can be too hopeful by 0.7 eV or more."}, "notes": ["The limits are from vacancies of In and F; interstitial In and F; the antisites F on In and In on F. Net charges are in brackets, with any spin. With its electrons paired, each is taken at its usual charges, or, if it has none, at growing charges of both signs, up to one that is too great for it, and beyond 4 only as far as its ions' full charges lead. Unpaired electrons are tried where one of those states has a level for them. A listed state needn't be the defect's stable one anywhere in the gap, and at a high charge may include carriers that the host traps beside it. The supercell has 64 atoms, and its images lie 10.6 Å apart. There, at one mean-value k-point, away from Γ, VASP relaxed 40 defect structures with PBEsol, and then, with r²SCAN, each defect's best at each charge that it held. A relaxation stops, often at its first step in the second functional, once it is predicted to gain under 4 meV more in the first or 8 meV in the second, and that gain is counted. One that runs out of steps may have up to 50 meV left. The size correction (after Kumagai and Oba) uses a static permittivity of 5.8 to 6.5 by axis.", "A limit is the Fermi level at which the first of these native defects costs nothing, and says nothing of whether a dopant dissolves or is shallow. The growth may be as rich in F as the element is at 0 K, and isn't limited by the hot gas.", "The remaining notes are on the crystal's structure and ground state.", "The gap of a halide in r²SCAN is typically 25 to 35% too narrow, by our tests."], "caution": "Some of these results are doubtful; see the notes after them.", "values": {"host_band_gap_eV": 6.45, "p_type_limit_above_valence_band_eV": 0.55, "n_type_limit_below_conduction_band_eV": -0.5, "growth_for_these_limits": "the best for each doping", "are_only_lower_bounds": true}, "structure": {"cell": {"a": 5.294, "c": 14.604}, "sites": [["In", "6b", 0, 0, 0], ["F", "18e", 0.3667, 0, 0.25]], "relaxed_in": "r²SCAN", "starting_structure": "a measured one from the Crystallography Open Database"}, "ground_state": {"method": "r²SCAN", "program": "our DFT code", "energy_above_hull_meV_per_atom": 0, "magnetic_order": "none"}, "notes_on_the_results": {"notes": ["Aligned by the mean electrostatic potential, HSE06's valence-band top lies 0.97 eV below r²SCAN's, and its conduction-band bottom 0.35 eV above r²SCAN's, whose gap is 5.13 eV with the supercell's settings. The chemical potentials are bounded by the crystal's competing phases, calculated in our DFT code with r²SCAN at 0 K. Any lower form of its own formula is ignored.", "p-type limit: 0.55 eV, counted from the valence-band top into the gap. With the Fermi level there, interstitial F (+) and interstitial In (3+) cost nothing. This is in the growth that favours p-type doping most, with chemical potentials, counted from the elements at 0 K, of −11.19 eV for In and −0.01 eV for F.", "In that growth, with the Fermi level at the valence-band top, the formation energies, in the order in which the donors would pin it, are −0.55 eV for interstitial F (+), −1.64 eV for interstitial In (3+), −0.27 eV for the F vacancy (+), −0.05 eV for In on F (4+), 3.20 eV for In on F (3+, spin 1/2), 2.50 eV for interstitial In (2+, spin 1/2), 2.05 eV for F on In (+, spin 3/2), 5.18 eV for F on In (2+), 5.88 eV for In on F (2+) and 6.94 eV for interstitial In (+). Where a defect costs more at a greater charge, by these energies it never takes that charge with the Fermi level in the gap. Interstitial F (+) has 2 F at 1.69 Å.", "n-type limit: −0.50 eV, counted from the conduction-band bottom into the gap, and so inside the band. Only with the Fermi level there would the F vacancy (−) and interstitial F (−) cost nothing. In a gap this wide, the error in that edge leaves it open whether n-type doping is hindered. This is in the growth that favours n-type doping most, with chemical potentials, counted from the elements at 0 K, of −0.85 eV for In and −3.46 eV for F.", "In that growth, with the Fermi level at the conduction-band bottom, the formation energies, in the order in which the acceptors would pin it, are 0.50 eV for the F vacancy (−), 0.50 eV for interstitial F (−), 4.33 eV for the In vacancy (3−), 7.77 eV for F on In (3−, spin 1/2), 6.87 eV for the In vacancy (2−, spin 1/2) and 10.50 eV for F on In (2−). For F on In (4−) there is only a rough estimate from PBEsol, by which it would pin the Fermi level later. Around the F vacancy (−), its 2 nearest In (at first 2.08 Å away) move about 0.5 Å inwards.", "HSE06 often falls short in a gap this wide. DD-RSH-CAM, a hybrid whose exact exchange follows the crystal's screening in r²SCAN, puts the band edges 10.4 eV apart, by our DFT code and without spin–orbit coupling. With its edges in place of HSE06's, the same defects would give a p-type limit of 3.36 eV and an n-type limit of 0.64 eV. That can't be trusted across so large a difference, but the limits from HSE06 are probably too hopeful.", "F on In (4+) and F on In (3+) are left out, since each doesn't hold that charge here, and takes electrons from the valence band or from distant atoms. In on F (2−) and In on F (−) are left out, since each doesn't hold that charge here, and gives electrons to the conduction band or to distant atoms. F on In (−) is left out, since it gave no energy, so a limit may in truth lie deeper in the gap. Whether a defect holds a charge was tested only in PBEsol or r²SCAN, so a state that is left out might be held with the Fermi level between r²SCAN's band edge and HSE06's. Both limits lie beyond r²SCAN's own band edges, so such a state could pin the Fermi level sooner. One of the runs for F on In (2+) gave no usable energy, so a cheaper form may have been missed. A hole or an electron in a wide orbital that is made of a band's own states is taken to move with that band's edge from r²SCAN to HSE06. The formation energies above include that change, which is 1.95 eV for F on In (2+).", "A self-trapped hole in the perfect crystal, which isn't counted here, costs nothing with the Fermi level 1.75 eV above the valence-band top, so by this method it pins the Fermi level there first."]}, "run_times": {"this_property": ["Our DFT code, r²SCAN single point (8 atoms, 108 k-points): 9 s on 4 vCPUs (Intel Xeon Platinum 8375C).", "Our DFT code, HSE06 single point with band energies (8 atoms, 50 k-points, bands at 2 k-points): 12 s on 16 vCPUs (AMD EPYC).", "Our DFT code, r²SCAN single point with band energies (8 atoms, 196 k-points, bands at 4 k-points): 7 s on 4 vCPUs (AMD EPYC).", "Our DFT code, r²SCAN DFPT Γ-point phonons, permittivity and Born charges with their ground state (8 atoms, 108 k-points, further k-points of its own for the field's response): 16 s on 16 vCPUs (AMD EPYC).", "pydefect, finite-size charge corrections, 55 runs: 2 to 4 s each on 4 vCPUs, summing to 2.5 min.", "Our DFT code, r²SCAN DFPT permittivity and Born charges with their ground state (8 atoms, 108 k-points, further k-points of its own for the field's response): 12 s on 4 vCPUs (AMD EPYC).", "Our DFT code, RPA@r²SCAN dielectric matrix at one q-point with its ground state (8 atoms, 4 k-points, 1,061 empty bands, 150 eV screening cutoff): 10 s on 16 vCPUs (AMD EPYC).", "Our DFT code, DD-RSH-CAM single point (8 atoms, 50 k-points): 16 s on 16 vCPUs (AMD EPYC).", "Our DFT code, DD-RSH-CAM's screened stand-in single point with band energies (8 atoms, 50 k-points, bands at 2 k-points): 17 s on 16 vCPUs (AMD EPYC).", "Its runs, timed or not, include those on the perfect crystal, and any on an element, but not those behind its hull of competing phases."]}}